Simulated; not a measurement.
{"formula": "MgZnSe2", "space_group": "Pmn2_1", "property": "quasiparticle band gap", "method": {"name": "G₀W₀ from r²SCAN, without phonons or spin–orbit coupling, but for the values that name the coupling", "program": "dft", "known_error": "In our tests on 44 semiconductors without heavy atoms, none an oxide, G₀W₀ from r²SCAN missed the measured band gap by 0.15 eV on average, and was more often too wide."}, "notes": ["For the gap with spin–orbit coupling, each band edge is moved as the coupling moves it in r²SCAN.", "Excitons absorb light below this gap: by some tens of meV in a covalent semiconductor, by up to several tenths of an eV in an oxide, and by 1 to 4 eV where molecular ions or separate groups, such as NO₂⁻ or VO₄³⁻, hold them.", "The DFT code gives the quasiparticle levels, and our own scripts extrapolate them in plane waves and k-points and interpolate them onto a denser mesh of k-points."], "structure": {"cell": {"a": 4.079, "b": 7.131, "c": 6.657}, "sites": [["Mg", "2a", 0, 0.0864, 0], ["Zn", "2a", 0, 0.4209, 0.499], ["Se", "2a", 0, 0.0958, 0.6168], ["Se", "2a", 0, 0.4262, 0.129]], "relaxed_in": "r²SCAN+rVV10", "starting_structure": "a calculated one from the Alexandria database"}, "values": {"band_gap_eV": 3.56, "gap_type": "direct", "valence_top_at": "Γ", "conduction_bottom_at": "Γ", "least_direct_gap_eV": 3.56, "numerical_error_eV": 0.06, "quasiparticle_weight_at_valence_top": 0.79, "quasiparticle_weight_at_conduction_bottom": 0.82, "gap_between_the_same_states_in_r²SCAN_eV": 2.56, "gap_between_the_same_states_with_bare_exchange_eV": 9.0, "band_gap_with_spin_orbit_eV": 3.45, "least_direct_gap_with_spin_orbit_eV": 3.45}, "ground_state": {"method": "r²SCAN+rVV10", "program": "dft", "energy_above_hull_meV_per_atom": 27, "band_gap_eV": 2.5, "magnetic_order": "none"}, "notes_on_the_results": {"notes": ["G₀W₀ starts from r²SCAN without rVV10, whose gap on this structure is 2.56 eV.", "On 40 k-points, with the screening and the empty bands cut off at 100 eV, G₀W₀'s gap is an unconverged 3.50 eV. Extrapolating the mesh, from 16 and 40 points, changes that by +0.01 eV. Extrapolating the basis, by runs with harder PAW files and cutoffs of up to 260 eV on a coarser mesh, and by a remainder that is fitted to higher cutoffs in small cells, changes it by +0.04 eV. The numerical error is about ±0.06 eV, mostly from the basis."]}, "run_times": {"this_property": ["G₀W₀@r²SCAN quasiparticle energies with their ground state, 5 runs (8 atoms): from 8 s (2 k-points, 494 bands, 100 eV screening cutoff) to 51 s (2 k-points, 1,906 bands, 260 eV screening cutoff) on 4 vCPUs (Intel Xeon), summing to 2.0 min.", "G₀W₀@r²SCAN quasiparticle energies with their ground state (8 atoms, 40 k-points, 494 bands, 100 eV screening cutoff): 36 s on 16 vCPUs (Intel Xeon).", "r²SCAN+rVV10 single point with band energies (8 atoms, 54 k-points, bands at 12 k-points): 9 s on 4 vCPUs (Intel Xeon).", "r²SCAN single point, 2 runs (8 atoms): 9 s (54 k-points) and 15 s (192 k-points) on 4 vCPUs (AMD EPYC).", "r²SCAN single point with band energies, 2 runs (8 atoms, 54 k-points): 8 s (bands at 4 k-points) and 14 s (bands at 87 k-points) on 4 vCPUs (AMD EPYC).", "r²SCAN+SOC single point with band energies (8 atoms, 54 k-points, with a search for the band edges over many further k-points): 9 s on 16 vCPUs (Intel Xeon).", "Together these used 24 vCPU-minutes."]}}